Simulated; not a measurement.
{"formula": "RbCeCdSe3", "space_group": "Cmcm", "property": "Bader charges", "method": {"name": "r²SCAN+rVV10, with Bader's analysis of the density", "program": "our DFT code", "known_error": "In our tests on over 100 crystals, our DFT code's and VASP's mean charges of an element differed by 0.01 e in the median, and by about 0.3 e at most, in perchlorates, where our DFT code's match a calculation with all the electrons."}, "notes": ["A Bader charge is not an oxidation state: in a salt it's usually smaller, and in an alloy it also counts how the atoms share the space.", "Our own script averages the atoms' charges, and gives any maximum of the density on a bond between two like atoms of a non-metal or metalloid to those atoms.", "The remaining notes are on the crystal's structure and ground state.", "r²SCAN leaves the 4f electron of trivalent Ce at the Fermi level, which can make an insulator a metal. A partly filled 4f shell has several states in r²SCAN, and a calculation can end in one that is up to 0.1 eV per atom above the lowest.", "r²SCAN+rVV10 can choose the wrong magnetic order, or give one to a crystal that really has none."], "caution": "The crystal's structure or ground state is in some doubt; see the notes after the results.", "values": {"mean_charges_e": {"Rb": 0.82, "Ce": 1.8, "Cd": 0.64, "Se": -1.09}, "mean_basin_volumes_Å3": {"Rb": 29.0, "Ce": 21.2, "Cd": 20.5, "Se": 38.7}}, "structure": {"cell": {"a": 4.381, "b": 14.963, "c": 11.404}, "sites": [["Rb", "4c", 0, 0.2547, 0.25], ["Ce", "4a", 0, 0, 0], ["Cd", "4c", 0, 0.5383, 0.25], ["Se", "4c", 0, 0.9326, 0.25], ["Se", "8f", 0, 0.3704, 0.5557]], "relaxed_in": "r²SCAN+rVV10", "starting_structure": "a calculated one from the Open Quantum Materials Database"}, "ground_state": {"method": "r²SCAN+rVV10", "program": "our DFT code", "energy_above_hull_meV_per_atom": 8, "magnetic_order": "antiferromagnetic", "kind_of_order_is_decided_in_this_method": false}, "notes_on_the_results": {"notes": ["The remaining notes are on the crystal's structure and ground state.", "The magnetic order is undecided, since the lowest states are too close to rank with confidence.", "The gap depends on the order: in r²SCAN+rVV10 and on the same k-points, another state, with a net moment of 1.0 μB per formula unit, has a gap that is 0.06 eV narrower.", "Beside the open 4f shell of trivalent Ce, the gap in r²SCAN+rVV10 usually opens at the 4f levels, and one of this size was typically a third of HSE06's in our tests."]}, "run_times": {"this_property": ["Our DFT code, r²SCAN+rVV10 single point with Bader charges (12 atoms, 120 k-points, spin-polarised): 50 s on 16 vCPUs (Intel Xeon)."]}}